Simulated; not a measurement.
{"formula": "NiPt2Au", "space_group": "P4mm", "property": "orbital make-up of the electronic states", "method": {"name": "r²SCAN, with Löwdin's projections of the states", "program": "our DFT code", "known_error": "In our tests on 61 crystals, our DFT code and VASP agreed within 0.05 eV on a centre and 1 point on a share nine times in ten, but another choice of orbitals often changes a share by 10 to 60% of itself, and typically moves a centre by 0.1 eV, or by 0.3 for an early metal's d and 0.7 for a metal's p."}, "notes": ["Our DFT code projects the states on free atoms' orbitals, made orthogonal by Löwdin's method, and our own script averages over energy, so counts and shares are approximate.", "A shell's centre is the mean energy of the middle 80% of its filled states, over all its element's atoms, and its marks are the means around their 10% and 90% points. Its count includes its share of the bonds, so a formally empty shell has one too.", "Energies are from the Fermi level, and states are counted down to −12 eV. A shell may have gaps between its marks, so its centre is a mean and needn't be a level. Weight in a distant band can pull a mark far out, and the centre too.", "Densities of states are of both spins, and are converged to about 5%, except beside narrow peaks and in dips. Those at the Fermi level are averaged over about 0.1 eV, so beside a steep edge they take in its tail.", "The rest of the states lies in shells that aren't named, such as most elements' outer s, or in no orbital, as between the atoms. Most metals' empty p shells aren't projected on, so their neighbours' counts and shares take in part of that weight.", "These states are calculated without spin–orbit coupling, which would split Au 5d and Pt 5d.", "The remaining notes are on the crystal's structure and ground state.", "r²SCAN can give a metal moments that are too large, or that the real one lacks, and can choose the wrong order."], "caution": "The crystal's structure or ground state is in some doubt; see the notes after the results.", "values": {"filled_shells": {"Ni 3d": {"electrons_per_atom": 8.7, "centre_eV": -2.08, "lower_mark_eV": -4.4, "upper_mark_eV": -0.6}, "Pt 5d": {"electrons_per_atom": 9.0, "centre_eV": -3.28, "lower_mark_eV": -6.0, "upper_mark_eV": -0.8}, "Au 5d": {"electrons_per_atom": 9.7, "centre_eV": -4.67, "lower_mark_eV": -6.6, "upper_mark_eV": -2.0}}, "states_at_the_fermi_level_per_eV_per_atom": 0.76, "mean_states_per_eV_per_atom_in_ranges_from_the_fermi_level": {"−1.5 to 0 eV": 1.38, "−0.3 to 0 eV": 0.69, "0 to 0.3 eV": 0.9, "0 to 1.5 eV": 0.5}, "shares_at_the_fermi_level_percent": {"Pt 5d": 45, "Ni 3d": 39, "Au 5d": 4, "the rest": 12}, "states_at_the_fermi_level_per_eV_per_atom_of_its_element": {"Ni 3d": 1.18, "Pt 5d": 0.68, "Au 5d": 0.13}}, "structure": {"cell": {"a": 2.782, "c": 7.604}, "sites": [["Ni", "1a", 0, 0, 0], ["Pt", "1a", 0, 0, 0.4815], ["Pt", "1b", 0.5, 0.5, 0.218], ["Au", "1b", 0.5, 0.5, 0.7598]], "relaxed_in": "r²SCAN", "starting_structure": "a calculated one from the Alexandria database"}, "ground_state": {"method": "r²SCAN", "program": "our DFT code", "energy_above_hull_meV_per_atom": 83, "magnetic_order": "ferromagnetic", "kind_of_order_is_decided_in_this_method": false}, "notes_on_the_results": {"notes": ["Within 1.5 eV of the Fermi level the density of states, per eV and atom and averaged over about 0.1 eV, is highest (1.74) at −0.85 eV. Within 1.5 eV of the Fermi level it is lowest (0.28) at +1.20 eV.", "The remaining notes are on the crystal's structure and ground state.", "The magnetic order is undecided, since the lowest states are too close to rank with confidence."]}, "run_times": {"this_property": ["Our DFT code, r²SCAN single point with density of states (4 atoms, 845 k-points, 5,184-point k-mesh for the density of states, spin-polarised): 3.3 min on 4 vCPUs (Intel Xeon)."]}}